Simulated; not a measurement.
{"formula": "Mn3Ni2Pt3", "space_group": "Immm", "property": "electric field gradients and quadrupole couplings", "method": {"name": "r²SCAN", "program": "our DFT code", "known_error": "These runs use our DFT code's usual PAW data, as the ground state did."}, "notes": ["The gradients are for atoms at rest. Vzz is the tensor's principal value of largest size. A coupling is the size of eQVzz/h, for the isotope's tabulated quadrupole moment Q (Stone, IAEA, INDC(NDS)-0833, 2021). A site's number counts its element's sites in the structure's order.", "Spin–orbit coupling is left out, which can move the gradients at and beside Pt. In our tests it moved some heavy elements' by next to nothing, and Bi's in Bi₂Se₃ by over half.", "The gradients are those of the magnetic state, whose order, uneven filling of the orbitals or slight distortion can give a site a gradient or an asymmetry that the structure's symmetry forbids. Where it makes a site's atoms differ, the largest is given. An NQR line leaves out the hyperfine field of that order, which would split it.", "The remaining notes are on the crystal's structure and ground state.", "r²SCAN can give a metal moments that are too large, or that the real one lacks, and can choose the wrong order.", "r²SCAN's large moments on Mn made several metals' volumes over 5% too large in our tests."], "caution": "Some of these results are doubtful; see the notes after them.", "structure": {"cell": {"a": 3.702, "b": 3.885, "c": 15.153}, "sites": [["Mn", "2a", 0, 0, 0], ["Mn", "4j", 0.5, 0, 0.3655], ["Ni", "4i", 0, 0, 0.2522], ["Pt", "2c", 0.5, 0.5, 0], ["Pt", "4j", 0.5, 0, 0.1323]], "relaxed_in": "r²SCAN", "starting_structure": "a calculated one from the Alexandria database"}, "values": {"sites": {"Mn1": {"Vzz_1e21_V_per_m2": -2.02, "asymmetry": 0.22, "isotope": "55Mn", "quadrupole_coupling_size_MHz": 16.2, "highest_NQR_line_MHz": 4.8}, "Mn2": {"Vzz_1e21_V_per_m2": -1.8, "asymmetry": 0.93, "isotope": "55Mn", "quadrupole_coupling_size_MHz": 14.3, "highest_NQR_line_MHz": 3.83}, "Ni": {"Vzz_1e21_V_per_m2": -1.53, "asymmetry": 0.55, "isotope": "61Ni", "quadrupole_coupling_size_MHz": 5.98, "highest_NQR_line_MHz": 3.14}, "Pt1": {"Vzz_1e21_V_per_m2": 13.1, "asymmetry": 0.2, "Vzz_axis": "along a"}, "Pt2": {"Vzz_1e21_V_per_m2": 6.66, "asymmetry": 0.28, "Vzz_axis": "along a"}}}, "ground_state": {"method": "r²SCAN", "program": "our DFT code", "energy_above_hull_meV_per_atom": 74, "magnetic_order": "antiferromagnetic", "kind_of_order_is_decided_in_this_method": false}, "notes_on_the_results": {"notes": ["By Löwdin's projections in our DFT code, Pt1's d orbitals hold 9.14 electrons, and dxy + dx²−y² − (dxz + dyz)/2 − dz² is −0.06, with z along the axis of Vzz; Pt2's d orbitals hold 9.12 electrons, and dxy + dx²−y² − (dxz + dyz)/2 − dz² is −0.05, with z along the axis of Vzz. These counts move charge from anions to cations, so they compare only between sites with like neighbours, and to about 0.03 electron. A positive imbalance makes Vzz more positive, but uneven p orbitals, which aren't counted, often outweigh it.", "The gradient at Pt1 and Pt2 is what is left of large parts that cancel.", "The gradient at Ni is less sure than the known error says. In our repeats of gradients over 0.3 × 10²¹ V/m² that passed our other checks, our DFT code's and VASP's sizes differed by over a quarter at 17 of 48 sites of Ni, against 4% of the sites of most other elements.", "At Mn1, Mn2 and Ni, a coarser mesh of k-points may change the gradient by up to a quarter, or by 0.04 × 10²¹ V/m² where it is small.", "We haven't compared a gradient at Pt1 and Pt2 with measurement, so the known error doesn't cover it.", "Where the asymmetry is near 1, Vzz's sign and axis say little.", "The remaining notes are on the crystal's structure and ground state.", "The magnetic order is undecided, since the lowest states are too close to rank with confidence."]}, "run_times": {"this_property": ["Our DFT code, r²SCAN single point with electric field gradients (16 atoms, 858 k-points, spin-polarised): 2.2 min on 16 vCPUs (Intel Xeon).", "Our DFT code, r²SCAN single point with electric field gradients on a coarser k-mesh as a check (16 atoms, 392 k-points, spin-polarised): 37 s on 16 vCPUs (Intel Xeon).", "Our DFT code, r²SCAN single point (16 atoms, 392 k-points, spin-polarised): 39 s on 16 vCPUs (AMD EPYC).", "Together these used 56 vCPU-minutes."]}}